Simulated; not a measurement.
{"formula": "Sc2RhPdGa4", "space_group": "Amm2", "property": "electric field gradients and quadrupole couplings", "method": {"name": "r²SCAN", "program": "our DFT code", "known_error": "In our tests on 74 crystals, 83 quadrupole couplings of various elements lay typically 10% from the measured ones, and within 25% four times in five, though small ones can be far off."}, "notes": ["The gradients are for atoms at rest. Vzz is the tensor's principal value of largest size. A coupling is the size of eQVzz/h, for the isotope's tabulated quadrupole moment Q (Stone, IAEA, INDC(NDS)-0833, 2021). A site's number counts its element's sites in the structure's order.", "The gradient at Pd is what is left of large parts that cancel. In our repeats of gradients over 0.3 × 10²¹ V/m² that passed our other checks, our DFT code's and VASP's sizes differed by over a quarter at 3 of 36 sites of Pd and 12 of 55 of Pt."], "caution": "Some of these results are doubtful; see the notes after them.", "structure": {"cell": {"a": 6.465, "b": 4.231, "c": 9.737}, "sites": [["Sc", "2a", 0, 0, 0], ["Sc", "2b", 0.5, 0, 0.1651], ["Rh", "2a", 0, 0, 0.2826], ["Pd", "2b", 0.5, 0, 0.8793], ["Ga", "4c", 0.1988, 0, 0.7105], ["Ga", "4c", 0.2988, 0, 0.4506]], "relaxed_in": "r²SCAN", "starting_structure": "a calculated one from the Open Quantum Materials Database"}, "values": {"sites": {"Sc1": {"Vzz_1e21_V_per_m2": -2.95, "asymmetry": 0.82, "isotope": "45Sc", "quadrupole_coupling_size_MHz": 15.7, "highest_NQR_line_MHz": 3.12}, "Sc2": {"Vzz_1e21_V_per_m2": -1.55, "asymmetry": 0.78, "isotope": "45Sc", "quadrupole_coupling_size_MHz": 8.27, "highest_NQR_line_MHz": 1.66}, "Rh": {"Vzz_1e21_V_per_m2": 3.98, "asymmetry": 0.56}, "Pd": {"Vzz_1e21_V_per_m2": 5.15, "asymmetry": 0.3, "isotope": "105Pd", "quadrupole_coupling_size_MHz": 82.2, "highest_NQR_line_MHz": 24.2}, "Ga1": {"Vzz_1e21_V_per_m2": 5.23, "asymmetry": 0.35, "Vzz_axis": "at 36° to its shortest bond (to Pd)", "isotope": "69Ga", "quadrupole_coupling_size_MHz": 21.6, "highest_NQR_line_MHz": 11.0}, "Ga2": {"Vzz_1e21_V_per_m2": 3.3, "asymmetry": 0.69, "Vzz_axis": "along c (towards a neighbouring Ga)", "isotope": "69Ga", "quadrupole_coupling_size_MHz": 13.6, "highest_NQR_line_MHz": 7.33}}}, "ground_state": {"method": "r²SCAN", "program": "our DFT code", "energy_above_hull_meV_per_atom": 12, "magnetic_order": "none"}, "notes_on_the_results": {"notes": ["By Löwdin's projections, Ga1's p orbital along the axis of Vzz holds 0.74 electrons, and the two across it 0.84 each on average; Ga2's p orbital along the axis of Vzz holds 0.76 electrons, and the two across it 0.84 each on average. These counts move charge from anions to cations, so they compare only between sites with like neighbours, and to about 0.03 electron. In our tests an imbalance of under 0.2 electron followed the gradient poorly.", "At Sc1, Sc2, Rh and Pd, a coarser mesh of k-points may change the gradient by up to a quarter, or by 0.04 × 10²¹ V/m² where it is small.", "Where the asymmetry is near 1, Vzz's sign and axis say little."]}, "run_times": {"this_property": ["Our DFT code, r²SCAN single point with electric field gradients, 2 runs (8 atoms): 24 s (1,350 k-points) and 30 s (3,240 k-points) on 16 vCPUs (AMD EPYC).", "Our DFT code, r²SCAN single point (8 atoms, 750 k-points): 72 s on 4 vCPUs (AMD EPYC).", "Together these used 19 vCPU-minutes."]}}